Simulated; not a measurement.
{"stack_from_the_bottom_up": "Mo(110) | about 3 S atoms per nm² | Mo(110)", "subject": "The electrical resistance and the adhesion of a join that holds foreign atoms, such as an etch, a precursor or the air leaves, as at the floor of a via in a chip's wiring.", "series": ["Conductors on both sides of about 3 S atoms per nm² (what changes is the conductor)", "S between two crystals of Mo(110) (what changes is its amount)", "About 3 foreign atoms per nm² between two crystals of Mo(110) (what changes is their element)"], "method": {"structure": "Plane-wave PAW r²SCAN in our DFT code, at 0 K, with a smooth cutoff centred on 450 eV and no spin–orbit coupling. The slab has 80 atoms and 56 Å², with vacuum beyond it and a dipole correction. Its crystals share one plane lattice, at which each bulk was relaxed along the normal. Each lead's outer planes keep that bulk's spacing, and the upper ones move as one block. The rest was relaxed with 14 k-points in the plane and 0.2 eV of Gaussian smearing, without spin.", "search": "The learned potentials PET-MAD-XS and PET-MAD proposed forms, in 1,125 relaxations and short anneals. Those varied each crystal's translation and twin, the foreign atoms' places, and the number of each lead's atoms at its face (by whole formula units), which come from or go to its bulk. 2 of 4 independent searches ended within 0.01 J/m² of PET-MAD's lowest. r²SCAN relaxed 10 forms, and the lowest that kept both leads' crystals whole is given, whose start PET-MAD had put 0.01 J/m² over its own. The faces, their orientation and the repeat were chosen, and the foreign atoms were kept at the join and from forming a gas's molecules, so their loss wasn't tried.", "resistance": "Landauer transmission at zero bias between two semi-infinite perfect crystals, from plane-wave PAW DFT in our DFT code, in r²SCAN, PBEsol and LAK (the meta-GGA of Lebeda, Aschebrock and Kümmel), all on one structure. The junction's potential comes from a slab of 160 atoms, with about 15 Å or more of each crystal, k-points that span 38 Å or more, a Gaussian smearing of 0.1 eV and no search for lower electronic states. Each crystal's potential comes from a bulk run of its own. The plane waves fade out smoothly around 450 eV in r²SCAN, 300 eV in PBEsol and 570 eV in LAK. The conductance per area, G, is averaged over the electrons' energies at 300 K, with the atoms at rest, and is summed over 100 inequivalent k-points in r²SCAN, on a fixed mesh of 14×14. With G₁ and G₂ the perfect crystals' ballistic conductances, the specific resistance is 1/G − (1/G₁ + 1/G₂)/2, a formula that takes the arriving electrons' directions to be randomised. 1 fΩ m² is 10⁻¹⁵ Ω m².", "adhesion": "The work of separation is the least that was found for a cut at the join, with the foreign atoms free to take any place on either face, so a fast crack may need more. The leads' atoms only relax after each such move, though that can rebuild a face. None comes from or goes to the bulk on parting, so the faces keep any vacancies of the join. The potentials relaxed 1,119 partings, and r²SCAN their best 6. Those came from two independent searches, whose works agreed within 0.01 J/m². They tried other places for the foreign atoms only in cuts that ran among them or within about a plane of the nearest, though then from any depth, and only relaxed the other cuts. Each half keeps the stack's plane lattice, and was shaken and relaxed by r²SCAN, with no other search for reconstructions. The energies are single points with 32 k-points and 0.15 eV of smearing, extrapolated to none, each with a search for lower electronic states, which tries other magnetic orders in r²SCAN only. PBEsol and RPBE use r²SCAN's structures, scaled evenly to their own mean volume of the two leads."}, "checks_and_errors": {"resistance": "This method missed its lab check. On sharp joins of 27 pairs of elemental metals, the main method differed from the resistances measured in cold, mostly sputtered multilayers by a factor of 1.8 on average, with 16 too high, and several off by over threefold. A magnet counted by a quarter of the sum of its two spins' resistances. Without the 4 pairs that mix most in those samples the mean factor was 1.6. Where two pairs' measurements differ by over 75%, it ordered them rightly 83% of the time. Through a layer of h-BN it was many orders of magnitude under the one measurement, whose transferred sheet may not have been in clean contact. We found no usable measurement for a conducting liner, a residue or a compound's join. As a second code, SIESTA with TBtrans repeated 88 of our smaller junctions in PBEsol, on the same structures and by the same formula. Of those, 53 had a liner or residue, and 81 were drawn at random. It gave no result on 2 more. It hadn't finished 2 more. Our DFT code's whole resistance differed from SIESTA's by a median 1.9%, and by at most 17%.", "adhesion": "Works of adhesion missed our lab check, on 12 similar pairs, nearly all with Cu. Clean cells at 0 K differed from the measurements, most of which were made hot, by 99% of their size on average (10 too high).", "our_tests_of_these_stacks": "In 12 stacks, longer leads with refined k-points moved the resistance by under 4%, but by 9% through graphene. In eight, denser k-points moved the work by under 1%. The structure is far less sure. Nearly tied forms have differed twofold in resistance. In ten such joins a repeat of 1.6 to 2 times the area, with nearly the same amount, changed the resistance by a median 11% and by up to 33%. It changed the work by a median 11% and by up to 43%, except that the weakest join's doubled. Those changes include any misses of the searches. In 12 drawn at random, a search of twice the effort from another seed ended over 0.01 J/m² lower twice and higher twice, by up to 0.09 J/m² (about 4% of a typical work). ", "limits": "A join with foreign atoms is in the lowest form that was found with the conductors' faces free to rearrange, and not as a process would leave it. Leads of one conductor are aligned or twinned, so their clean join has no ordinary grain boundary and little or no resistance, whereas two conductors' has its own. The repeat is too small for wide islands. Semilocal functionals can make an oxide or a halide conduct too well."}, "layers_in_r²SCAN": {"lower Mo": {"crystal": "bcc", "surface_cells": 8, "principal_strains_in_the_plane_percent": [0.0, 0.0], "strain_along_the_normal_percent": 0.0}, "S": {"atoms": {"S": 2}, "atoms_per_nm2": 3.6, "range_of_their_heights_A": 0.03}, "upper Mo": {"crystal": "bcc", "surface_cells": 8, "principal_strains_in_the_plane_percent": [0.0, 0.0], "strain_along_the_normal_percent": 0.0, "least_angle_between_its_closest_rows_and_those_of_the_crystal_below_deg": 0}, "the_conductor's_atoms_at_the_join_beyond_two_perfect_faces": -2}, "resistance": {"by_method": {"r²SCAN": {"specific_resistance_fOhm_m2": 0.655, "conductance_per_fOhm_m2": 0.6582, "perfect_crystal's_ballistic_conductance_per_fOhm_m2": 1.16, "percent_of_channels_reflected": 43.1, "change_in_the_resistance_on_every_other_k_point_percent": 1.9}, "PBEsol": {"specific_resistance_fOhm_m2": 0.619, "conductance_per_fOhm_m2": 0.6868, "perfect_crystal's_ballistic_conductance_per_fOhm_m2": 1.19, "percent_of_channels_reflected": 42.5, "change_in_the_resistance_on_every_other_k_point_percent": 1.4}, "LAK": {"specific_resistance_fOhm_m2": 0.696, "conductance_per_fOhm_m2": 0.6285, "perfect_crystal's_ballistic_conductance_per_fOhm_m2": 1.12, "percent_of_channels_reflected": 43.7, "change_in_the_resistance_on_every_other_k_point_percent": 1.0}}, "range_across_methods_as_percent_of_their_mean": 11.7, "what_it_adds_to_a_via_of_10_by_10_nm_in_r²SCAN_ohm": 6.55}, "adhesion": {"the weakest cut": {"work_of_separation_J_m2": {"r²SCAN": 4.33, "PBEsol": 4.79, "RPBE": 3.65}, "S_atoms_on_each_half": {"lower": 2, "upper": 0}, "outer_layers_of_each_relaxed_half_ending_at_its_face": {"lower": "8 Mo / 8 Mo / 2 S", "upper": "8 Mo / 6 Mo"}, "work_functions_of_the_parted_faces_in_r²SCAN_eV": {"lower half": 4.86, "upper half": 4.22}}}, "other_low_forms": [{"r²SCAN_energy_over_the_given_form_J_m2": 0.046, "the_conductor's_atoms_at_the_join_beyond_two_perfect_faces": -1, "r²SCAN_specific_resistance_fOhm_m2": 0.411}, {"r²SCAN_energy_over_the_given_form_J_m2": 0.111, "r²SCAN_specific_resistance_fOhm_m2": 0.619}], "with_copper_for_comparison": {"Cu(111) | about 3 S atoms per nm² | Cu(111)": {"specific_resistance_fOhm_m2": {"r²SCAN": 0.377, "PBEsol": 0.358, "LAK": 0.395}, "work_of_separation_J_m2": {"r²SCAN": 2.39, "PBEsol": 2.62, "RPBE": 1.65}}}, "bonds_and_charges_in_r²SCAN": {"S": {"its_atoms": {"S": {"atoms": 2, "mean_bader_charge_e": -1.06}}, "their_neighbours": {"S-S": {"shortest_A": 3.22}, "S-Mo": {"shortest_A": 2.43, "within_3.0_A": {"for_each_atom": 7.0, "mean_A": 2.67}}}, "the_leads'_atoms_within_its_range_of_heights": {"Mo": {"atoms": 6, "mean_bader_charge_e": 0.11}}, "the_leads'_atoms_that_it_touches_beyond_that_range": {"Mo": {"atoms": 8, "mean_bader_charge_e": 0.09}}}, "the leads' deeper relaxed planes": {"lower Mo": {"Mo": {"atoms": 16, "mean_bader_charge_e": 0.02}}, "upper Mo": {"Mo": {"atoms": 12, "mean_bader_charge_e": 0.04}}}, "net_bader_charge_e_per_nm2": {"S": -3.8}}, "notes": ["From the bottom up, the repeat's layers of atoms around the S are 8 Mo / 6 Mo + 2 S / 8 Mo, with 2.2 and 2.2 Å between their mean heights. The plane there that the fewest bonds between the leads' atoms cross has 80% as many as in the lower crystal, counting a bond as fading from 2.81 to 3.14 Å.", "r²SCAN found moments of up to 0.3 μB in the upper half, counting the slab's far faces. The other methods' single points lost them, so those moments may be an artefact of r²SCAN."], "structure": {"about": "The relaxed slab. Its first 16 atoms and its next 16 are perfect crystal, which the lower and the upper lead continue.", "cell_A": [[7.7178, 0.0, 0.0], [2.5726, 7.2764, 0.0], [0.0, 0.0, 34.0]], "atoms_A": [["Mo", 5.145, 3.638, 8.728], ["Mo", 5.145, 6.367, 8.728], ["Mo", 2.573, 1.819, 8.728], ["Mo", 2.573, 4.548, 8.728], ["Mo", 0.0, 0.0, 8.728], ["Mo", 7.718, 2.729, 8.728], ["Mo", 7.718, 5.457, 8.728], ["Mo", 5.145, 0.91, 8.728], ["Mo", 6.432, 4.548, 6.5], ["Mo", 3.859, 0.0, 6.5], ["Mo", 3.859, 2.729, 6.5], ["Mo", 3.859, 5.457, 6.5], ["Mo", 1.286, 0.91, 6.5], ["Mo", 1.286, 3.638, 6.5], ["Mo", 9.004, 6.367, 6.5], ["Mo", 6.432, 1.819, 6.5], ["Mo", 3.87, 2.739, 24.252], ["Mo", 3.87, 5.468, 24.252], ["Mo", 1.298, 0.92, 24.252], ["Mo", 1.298, 3.649, 24.252], ["Mo", 9.016, 6.377, 24.252], ["Mo", 6.443, 1.83, 24.252], ["Mo", 6.443, 4.558, 24.252], ["Mo", 3.87, 0.01, 24.252], ["Mo", 2.584, 1.83, 26.48], ["Mo", 2.584, 4.558, 26.48], ["Mo", 0.011, 0.01, 26.48], ["Mo", 7.729, 2.739, 26.48], ["Mo", 7.729, 5.468, 26.48], ["Mo", 5.157, 0.92, 26.48], ["Mo", 5.157, 3.649, 26.48], ["Mo", 5.157, 6.377, 26.48], ["Mo", 1.291, 0.922, 15.408], ["Mo", 9.0, 3.65, 15.448], ["Mo", 9.011, 6.392, 15.355], ["Mo", 6.425, 1.802, 15.355], ["Mo", 6.432, 4.542, 15.456], ["Mo", 6.429, 7.269, 15.407], ["Mo", 3.897, 2.715, 15.383], ["Mo", 3.818, 5.474, 15.387], ["Mo", 2.584, 1.831, 13.205], ["Mo", 2.568, 4.549, 13.183], ["Mo", 0.008, 0.012, 13.178], ["Mo", 7.72, 2.734, 13.183], ["Mo", 7.715, 5.455, 13.184], ["Mo", 5.137, 0.9, 13.178], ["Mo", 5.15, 3.641, 13.184], ["Mo", 5.135, 6.358, 13.205], ["Mo", 3.859, 2.731, 10.954], ["Mo", 3.859, 5.457, 10.954], ["Mo", 1.286, 0.906, 10.961], ["Mo", 1.29, 3.637, 10.963], ["Mo", 9.004, 6.366, 10.95], ["Mo", 6.431, 1.821, 10.95], ["Mo", 6.427, 4.551, 10.963], ["Mo", 3.858, 0.005, 10.961], ["Mo", 7.798, 5.519, 17.602], ["Mo", 5.166, 0.944, 17.602], ["Mo", 5.172, 6.399, 17.605], ["Mo", 2.556, 1.8, 17.601], ["Mo", 2.563, 7.255, 17.603], ["Mo", 7.649, 2.681, 17.602], ["Mo", 6.444, 4.547, 19.764], ["Mo", 3.864, 0.001, 19.803], ["Mo", 3.915, 2.725, 19.818], ["Mo", 3.827, 5.484, 19.822], ["Mo", 1.301, 0.93, 19.804], ["Mo", 1.3, 3.66, 19.757], ["Mo", 9.019, 6.398, 19.855], ["Mo", 6.438, 1.805, 19.854], ["Mo", 5.16, 3.652, 22.029], ["Mo", 5.147, 6.368, 22.009], ["Mo", 2.591, 1.841, 22.009], ["Mo", 2.579, 4.556, 22.028], ["Mo", 0.02, 0.021, 22.033], ["Mo", 7.73, 2.743, 22.027], ["Mo", 7.727, 5.466, 22.029], ["Mo", 5.146, 0.912, 22.032], ["S", 5.396, 3.598, 17.631], ["S", 2.334, 4.604, 17.597]]}, "run_times": ["r²SCAN relaxation of a bulk crystal, in our DFT code (1 atoms): 4 s on 8 vCPUs (AMD EPYC).", "r²SCAN relaxation of the bulk crystals on their common plane lattice, in our DFT code (1 atoms): 9 s on 16 vCPUs (AMD EPYC).", "search for the stack's forms with the learned potentials PET-MAD-XS and PET-MAD, 4 runs (80 to 81 atoms): 825 to 1,526 s each on 16 vCPUs (AMD EPYC).", "r²SCAN relaxation of the stack, in our DFT code, 10 runs (79 to 81 atoms): 236 to 1,141 s each on 16 vCPUs (AMD EPYC, Intel Xeon).", "r²SCAN single point of a strained bulk crystal, in our DFT code (1 atoms): 15 s on 16 vCPUs (AMD EPYC).", "r²SCAN single point, in our DFT code, 5 runs (38 to 81 atoms): 654 to 2,788 s each on 16 vCPUs (AMD EPYC, Intel Xeon).", "search for the weakest cut with the learned potentials PET-MAD-XS and PET-MAD, 2 runs (80 atoms): 149 to 181 s each on 16 vCPUs (AMD EPYC, Intel Xeon).", "r²SCAN relaxation of one of the parted halves, in our DFT code, 12 runs (33 to 47 atoms): 41 to 238 s each on 16 vCPUs (AMD EPYC, Intel Xeon).", "PBEsol relaxation of a bulk crystal, in our DFT code (1 atoms): 6 s on 8 vCPUs (AMD EPYC).", "PBEsol single point, in our DFT code, 3 runs (38 to 80 atoms): 198 to 987 s each on 16 vCPUs (Intel Xeon).", "RPBE relaxation of a bulk crystal, in our DFT code (1 atoms): 6 s on 8 vCPUs (AMD EPYC).", "RPBE single point, in our DFT code, 3 runs (38 to 80 atoms): 309 to 683 s each on 16 vCPUs (Intel Xeon).", "r²SCAN transmission in our DFT code, 3 runs (160 to 161 atoms): 780 to 2,401 s each on 32 vCPUs (AMD EPYC, Intel Xeon).", "PBEsol transmission in our DFT code (160 atoms): 1,173 s on 32 vCPUs (Intel Xeon).", "LAK transmission in our DFT code (160 atoms): 1,290 s on 32 vCPUs (AMD EPYC)."]}